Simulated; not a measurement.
{"formula": "RbGa2P5O16", "space_group": "Pc", "property": "Bader charges", "method": {"name": "r²SCAN, with Bader's analysis of the density", "program": "our DFT code", "known_error": "In our tests on over 100 crystals, our DFT code's and VASP's mean charges of an element differed by 0.01 e in the median, and by about 0.3 e at most, in perchlorates, where our DFT code's match a calculation with all the electrons."}, "notes": ["Sites are numbered by element in the order of the structure's list, and are given only where an element's atoms differ by 0.05 e or more.", "A Bader charge is not an oxidation state: in a salt it's usually smaller, and in an alloy it also counts how the atoms share the space.", "Our own script averages the atoms' charges, and gives any maximum of the density on a bond between two like atoms of a non-metal or metalloid to those atoms.", "The remaining notes are on the crystal's structure and ground state.", "The gap in r²SCAN is typically 20 to 30% too narrow, by our tests."], "structure": {"cell": {"a": 7.41, "b": 9.221, "c": 10.209, "beta": 112.09}, "sites": [["Rb", "2a", 0.0032, 0.2033, 0.0069], ["Ga", "2a", 0.0625, 0.3687, 0.6021], ["Ga", "2a", 0.6218, 0.1384, 0.2094], ["P", "2a", 0.3755, 0.137, 0.6115], ["P", "2a", 0.4241, 0.2944, 0.8686], ["P", "2a", 0.477, 0.4565, 0.2284], ["P", "2a", 0.7136, 0.126, 0.5397], ["P", "2a", 0.8771, 0.4156, 0.2693], ["O", "2a", 0.1745, 0.1976, 0.5464], ["O", "2a", 0.2058, 0.2953, 0.8058], ["O", "2a", 0.3058, 0.4788, 0.6134], ["O", "2a", 0.3817, 0.024, 0.139], ["O", "2a", 0.4736, 0.2974, 0.2569], ["O", "2a", 0.4923, 0.177, 0.5169], ["O", "2a", 0.4995, 0.2156, 0.7582], ["O", "2a", 0.5075, 0.4554, 0.8715], ["O", "2a", 0.5255, 0.2295, 0.0093], ["O", "2a", 0.6657, 0.4941, 0.198], ["O", "2a", 0.701, 0.0626, 0.3997], ["O", "2a", 0.7662, 0.0116, 0.655], ["O", "2a", 0.8342, 0.2614, 0.586], ["O", "2a", 0.8476, 0.2537, 0.2507], ["O", "2a", 0.9531, 0.4637, 0.4218], ["O", "2a", 0.9924, 0.4659, 0.1841]], "relaxed_in": "r²SCAN", "starting_structure": "a measured one from the Crystallography Open Database"}, "values": {"mean_charges_e": {"Rb": 0.93, "Ga": 2.15, "P": 3.89, "O": -1.54}, "charges_of_unlike_sites_e": {"O1": -1.51, "O2": -1.53, "O3": -1.53, "O4": -1.51, "O5": -1.52, "O6": -1.59, "O7": -1.61, "O8": -1.59, "O9": -1.54, "O10": -1.6, "O11": -1.52, "O12": -1.53, "O13": -1.52, "O14": -1.52, "O15": -1.52, "O16": -1.52}, "mean_basin_volumes_Å3": {"Rb": 29.1, "Ga": 6.7, "P": 2.8, "O": 15.8}}, "ground_state": {"method": "r²SCAN", "program": "our DFT code", "energy_above_hull_meV_per_atom": 0, "magnetic_order": "none"}, "notes_on_the_results": {"notes": ["The basins leave out 4% of the cell, where the density is under 0.001 electrons per bohr³."]}, "run_times": {"this_property": ["Our DFT code, r²SCAN single point with Bader charges (48 atoms, 60 k-points): 58 s on 16 vCPUs (AMD EPYC)."]}}